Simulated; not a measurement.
{"formula": "Ag2AlBS4", "space_group": "I-4", "property": "point defect", "of": {"defect": "B vacancy"}, "method": {"name": "r²SCAN supercell at one k-point, searched from several starting structures in PBEsol, corrected for its size, and set against HSE06's band edges", "program": "VASP 6.6.1, with our DFT code for the band edges and the permittivity, and pydefect 0.10.1 for the correction"}, "notes": ["Charges from +3 to −3 were calculated, in a supercell of 48 atoms whose images lie 10.0 Å apart. There, at one mean-value k-point, away from Γ, VASP relaxed 34 defect structures with PBEsol, and then, with r²SCAN, the best at each charge that the defect held. A relaxation stops, often at its first step in the second functional, once it is predicted to gain under 4 meV more in the first or 8 meV in the second, and that gain is counted. One that runs out of steps may have up to 50 meV left. The size correction (after Kumagai and Oba) uses a static permittivity of 8.0 to 8.7 by axis.", "The remaining notes are on the crystal's structure and ground state.", "r²SCAN puts Cu's and Ag's filled d levels too high, so such a compound's gap is typically 0.6 to 1.1 eV too narrow, and can close."], "caution": "Some of these results are doubtful; see the notes after them.", "structure": {"cell": {"a": 5.59, "c": 9.546}, "sites": [["Ag", "2a", 0, 0, 0], ["Ag", "2c", 0, 0.5, 0.25], ["Al", "2b", 0, 0, 0.5], ["B", "2d", 0, 0.5, 0.75], ["S", "8g", 0.1821, 0.2784, 0.6353]], "relaxed_in": "r²SCAN", "starting_structure": "a calculated one from the Alexandria database"}, "values": {"host_band_gap_eV": 3.23, "stable_charges": [1, -1, -2, -3], "further_charges_may_be_stable": true, "transition_levels": [{"charges": "+1/-1", "above_valence_band_eV": null, "below_conduction_band_eV": null}, {"charges": "-1/-2", "above_valence_band_eV": null, "below_conduction_band_eV": null}, {"charges": "-2/-3", "above_valence_band_eV": 1.78, "below_conduction_band_eV": 1.45}], "formation_energy_with_fermi_level_at_valence_band_top_eV": {"+2": 1.98, "+1": 1.71, "0": 3.25, "-1": null, "-2": 4.89, "-3": 6.67}, "formation_energy_with_fermi_level_in_mid_gap_eV": 1.66, "growth_for_these_energies": {"favours_the_defect": "most", "chemical_potentials_from_elements_at_0_K_eV": {"B": -1.01}, "in_equilibrium_with": ["the phases into which the crystal would decompose, in its place", "solid AgBS₂ (structure by analogy)", "solid BS₂", "solid Ag₃BS₃ (structure by analogy)"]}, "opposite_growth": {"chemical_potentials_from_elements_at_0_K_eV": {"B": -0.54}, "in_equilibrium_with": ["the phases into which the crystal would decompose, in its place", "elemental Ag", "solid AgBS₂ (structure by analogy)", "solid B₂S₃ from our own calculations"], "adds_to_formation_energy_eV": 0.47}, "unpaired_electrons": {"+1": 0, "-1": 2, "-2": 1, "-3": 0}}, "ground_state": {"method": "r²SCAN", "program": "our DFT code", "energy_above_hull_meV_per_atom": 28, "magnetic_order": "none"}, "notes_on_the_results": {"notes": ["Aligned by the mean electrostatic potential, HSE06's valence-band top lies 0.53 eV below r²SCAN's, and its conduction-band bottom 0.16 eV above r²SCAN's, whose gap is 2.54 eV with the supercell's settings. Unless it is said below, a deep level stays put while those edges move, so its depth changes by that edge's shift.", "It isn't clear whether one of its orbitals shifts with a band edge from r²SCAN to HSE06, which leaves its level (−1/−2) unsettled.", "At a charge of −3, its 4 nearest S (at first 1.94 Å away) move about 0.15 Å outwards. At a charge of −2, with one unpaired electron and 43% of the atoms' spin on three S and one Ag, its 4 nearest S (at first 1.94 Å away) move about 0.15 Å outwards. At a charge of −1, with two unpaired electrons and 44% of the atoms' spin on four S and one Ag, its 4 nearest S (at first 1.94 Å away) move about 0.1 Å outwards. At a charge of +1, its 4 nearest S (at first 1.94 Å away) move about 0.1 Å inwards, and 4 atoms have between them formed 2 S–S bonds of 2.12 Å.", "These energies put the crystal 28 meV per atom above its competing phases of other formulas, which is within the functional's error, so it is taken as level with them, which narrows the chemical potentials' range or fixes them.", "The following capture's numbers are only for information, and aren't settled, since its level may in truth be shallow. At a charge of −3 the defect can capture a hole from the valence-band top, which frees 1.78 eV. The atoms then move, by 2.6 amu^½ Å in mass-weighted distance, and give 0.12 eV to phonons, so the emission peaks at 1.66 eV. Of that relaxation, 0.07 eV is the correction for the cell's size, mostly for the ions' polarisation beyond it. The motion and its forces are only those within the cell. They relax too little within the cell for the phonons' energy to be told from noise, but by a classical estimate the band is 0.19 eV wide at half its height at 300 K. As it came, that energy is 41 meV, for a Huang–Rhys factor of 3.0, which is only for information. The two states' parabolas cross 5.5 eV up, which is the classical barrier to capture without light. Any error in HSE06's gap passes into these energies.", "At a charge of +1 and −2 at least one starting structure didn't settle, or rearranged the whole cell, and is left out. At a charge of −1 or above, the vacancy's holes can bond the anions around it in many ways. So further starting structures brought those anions together, or moved one towards the empty site. The most promising new structures, if any, were also relaxed in r²SCAN, and count where it finds them clearly lower. A still lower one isn't ruled out.", "These numbers aren't settled, and are only for information. With the Fermi level at the valence-band top, the formation energy came out at 3.55 eV at a charge of −1. Counted from the valence-band top, the runs put the level (+1/−1) at 0.92 eV and the level (−1/−2) at 1.34 eV.", "With the Fermi level at the valence-band top, the formation energy is 3.35 eV at a charge of +3. By these runs that charge is never stable, and in a larger cell the defect may not keep it.", "With the Fermi level less than 1.00 eV below the conduction-band bottom its energy is below zero, so it would form until it had pushed the Fermi level back.", "The size correction reaches 2.4 eV, so the energy at a charge of −3 is less sure. The depth of the level (−2/−3) is nearly all the valence-band top's move to HSE06's and the size correction, so it may in truth be shallow. Each charge's spin was chosen at a k-point that splits degenerate levels, and in PBEsol unless another came close there, so a higher one may be the true one. HSE06 often makes so wide a gap too narrow, by a few tenths of an eV or, in the widest, by over 2 eV, so levels may lie further from one edge or both than is given, and one just inside the true gap may be missed. The edges' error also passes into the formation energies of charged states, and of those with a shallow or localised carrier."], "on_the_method": {"known_error": "This sort of defect wasn't checked systematically, but donors' levels deeper than 0.1 eV were 0.4 eV from measured ones on average, and anion vacancies' 0.6 eV; formation energies were 0.5 eV off for Schottky and Frenkel pairs, nearly all in halides, and a like calculation of neutral oxygen vacancies was 0.8 eV off."}}, "run_times": {"this_property": ["Our DFT code, r²SCAN single point (8 atoms, 4×4×4 k-mesh): 12 s on 4 vCPUs (AMD EPYC 7R43).", "Our DFT code, HSE06 single point with band energies (8 atoms, 4×4×4 k-mesh, bands at 1 k-point): 19 s on 16 vCPUs (Intel Xeon).", "Our DFT code, r²SCAN single point with band energies (8 atoms, 128 k-points, bands at 4 k-points): 8 s on 4 vCPUs (Intel Xeon Platinum 8488C).", "Our DFT code, r²SCAN DFPT Γ-point phonons, permittivity and Born charges with their ground state (8 atoms, 5×5×5 k-mesh, further k-points of its own for the field's response): 19 s on 16 vCPUs (AMD EPYC).", "pydefect, finite-size charge corrections, 49 runs: 1 to 3 s each on 4 vCPUs, summing to 85 s.", "Its runs, timed or not, include those on the perfect crystal, and any on an element, but not those behind its hull of competing phases."]}}